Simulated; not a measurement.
{"formula": "Hg3MnS4", "space_group": "Pmn2_1", "property": "magnetic ground state among collinear orders", "method": {"name": "r²SCAN+rVV10", "program": "dft", "known_error": "On insulators without a U in our tests, it told rightly whether a magnet has a net moment or is an antiferromagnet in 124 of 135, missed measured ordered moments by 0.4 μB on average, and gave an order to 9 of 22 that really have none. Its competing phases and elements may have used any of our builds. Put on one zero, their energies agreed within 0.13 meV per atom in nine of ten, but about one magnetic run in fifty ended in another state."}, "notes": ["The moments are spins alone, and a site's is that within a sphere whose radius is about 0.4 of its atom's shortest bond.", "The values with spin–orbit coupling rest on a further run, with no atom moved and the spins started along c. All the others leave it out.", "Without a U, the gap in r²SCAN+rVV10 of a compound with moments on an open d shell can be several times too narrow."], "caution": "Some of these results are doubtful; see the notes after them.", "structure": {"cell": {"a": 8.197, "b": 7.099, "c": 6.724}, "sites": [["Hg", "2a", 0, 0.1637, 0], ["Hg", "4b", 0.2492, 0.3322, 0.4988], ["Mn", "2a", 0, 0.8313, 0.5007], ["S", "2a", 0, 0.1492, 0.6202], ["S", "2a", 0, 0.83, 0.1452], ["S", "4b", 0.2397, 0.6729, 0.6191]], "relaxed_in": "r²SCAN+rVV10", "starting_structure": "a calculated one from the Alexandria database"}, "values": {"magnetic_order": "antiferromagnetic", "kind_of_order_is_decided_in_this_method": true, "net_moment_μB_per_formula_unit": 0.0, "site_moments_μB": {"Mn": [4.14, -4.14]}, "with_spin_orbit": {"sizes_of_spin_moments_μB": {"Mn": 4.14}}, "without_it_on_the_same_k_points": {"sizes_of_spin_moments_μB": {"Mn": 4.14}}, "list_of_orders": [{"order": "the ground state's order (spins opposed in half of the Mn–Mn pairs at 5.82 Å, none at 6.72 Å and 2/3 at 7.09 Å)", "energy_meV_per_magnetic_atom": -12.5}, {"order": "spins opposed in half of the Mn–Mn pairs at 5.82 Å, all at 6.72 Å and 1/3 at 7.09 Å", "energy_meV_per_magnetic_atom": -12.1}, {"order": "spins opposed in half of the Mn–Mn pairs at 5.82 Å, none at 6.72 Å and 1/3 at 7.09 Å", "energy_meV_per_magnetic_atom": -10.9}, {"order": "spins opposed in none of the Mn–Mn pairs at 5.82 Å, none at 6.72 Å and all at 7.09 Å", "energy_meV_per_magnetic_atom": -9.4}, {"order": "spins opposed in all of the Mn–Mn pairs at 5.82 Å, none at 6.72 Å and 2/3 at 7.09 Å", "energy_meV_per_magnetic_atom": -9.2}, {"order": "parallel spins", "energy_meV_per_magnetic_atom": 0}]}, "ground_state": {"method": "r²SCAN+rVV10", "program": "dft", "energy_above_hull_meV_per_atom": 40}, "notes_on_the_results": {"notes": ["By their coarse meshes of k-points, the list's energies can be several meV off.", "Spins are opposed in half of the Mn–Mn pairs at 5.82 Å and in none at 6.72 Å. The spins form alternating (112) layers, 2.8 Å apart.", "This is the lowest state found from eight collinear starts. The list's distances and energies, per Mn, are from rougher runs with fewer k-points, on the structure relaxed from parallel spins. With the full k-points, and relaxed only where that promised a gain, this state lies 12.5 meV per Mn below parallel spins. Relaxing this order promised next to no gain, so its structure is the one to which the parallel start relaxed. The list leaves out further states, from −9.0 up. In the list, the state at 0 is a metal.", "The ground state's band edges weren't searched for again with spin–orbit coupling, so its gap with that may be too wide."]}}